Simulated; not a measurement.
{"formula": "Na3VSi4O11·H2O", "space_group": "P-1", "property": "magnetic ground state among collinear orders", "method": {"name": "r²SCAN+U (U = 1 eV on V)", "program": "dft", "known_error": "On oxides and halides with a U in our tests, it told rightly whether a magnet has a net moment or is an antiferromagnet in 158 of 184, missed measured ordered moments by 0.3 μB on average, and gave an order to 10 of 11 that really have none. Its competing phases and elements may have used any of our builds. Put on one zero, their energies agreed within 0.13 meV per atom in nine of ten, but about one magnetic run in fifty ended in another state."}, "notes": ["The moments are spins alone, and a site's is that within a sphere whose radius is about 0.4 of its atom's shortest bond.", "A label such as V1 counts that element's sites, in the structure's order.", "In our tests on oxides, the gap in r²SCAN with a U missed measured ones by 0.5 eV on average, and was about as often too wide as too narrow."], "caution": "Some of these results are doubtful; see the notes after them.", "structure": {"cell": {"a": 7.501, "b": 8.685, "c": 9.053, "alpha": 62.59, "beta": 83.56, "gamma": 88.32}, "sites": [["Na", "2i", 0.1324, 0.6015, 0.1761], ["Na", "2i", 0.1583, 0.1477, 0.5769], ["Na", "2i", 0.3539, 0.2613, 0.8737], ["V", "1a", 0, 0, 0], ["V", "1e", 0.5, 0.5, 0], ["H", "2i", 0.2982, 0.524, 0.4636], ["H", "2i", 0.3987, 0.436, 0.3615], ["Si", "2i", 0.1019, 0.2528, 0.1709], ["Si", "2i", 0.2364, 0.9085, 0.3049], ["Si", "2i", 0.2801, 0.7093, 0.6796], ["Si", "2i", 0.3854, 0.907, 0.8462], ["O", "2i", 0.0576, 0.2128, 0.0223], ["O", "2i", 0.0696, 0.6646, 0.761], ["O", "2i", 0.1023, 0.8378, 0.2254], ["O", "2i", 0.139, 0.0654, 0.3381], ["O", "2i", 0.2332, 0.0328, 0.8629], ["O", "2i", 0.2694, 0.3816, 0.1213], ["O", "2i", 0.2816, 0.7505, 0.484], ["O", "2i", 0.2869, 0.4311, 0.4339], ["O", "2i", 0.346, 0.8887, 0.678], ["O", "2i", 0.4, 0.7178, 0.9991], ["O", "2i", 0.4084, 0.5519, 0.7693], ["O", "2i", 0.4255, 0.9847, 0.1893]], "relaxed_in": "r²SCAN+U (U = 1 eV on V)", "starting_structure": "a calculated one from the Materials Project"}, "values": {"magnetic_order": "ferromagnetic", "kind_of_order_is_decided_in_this_method": false, "net_moment_μB_per_formula_unit": 2.0, "magnetisation_T": 0.09, "site_moments_μB": {"V1": 1.55, "V2": 1.54}, "list_of_orders": [{"order": "parallel spins", "energy_meV_per_magnetic_atom": 0}, {"order": "spins opposed in none of the V1–V2 pairs at 5.65 Å, none at 5.82 Å and all at 8.49 Å", "energy_meV_per_magnetic_atom": 0.0}, {"order": "spins opposed in all of the V1–V2 pairs at 5.65 Å, none at 5.82 Å and all at 8.49 Å", "energy_meV_per_magnetic_atom": 0.4}, {"order": "spins opposed in all of the V1–V2 pairs at 5.65 Å, none at 5.82 Å and none at 8.49 Å", "energy_meV_per_magnetic_atom": 0.4}]}, "ground_state": {"method": "r²SCAN+U", "program": "dft", "energy_above_hull_meV_per_atom": 4}, "notes_on_the_results": {"notes": ["By their coarse meshes of k-points, the list's energies can be several meV off.", "The lowest orders that were compared lie within 1 meV per magnetic atom of each other, so in this method the crystal would order only below about 10 K, if at all, unless other pairs of spins couple more strongly.", "The magnetic order is undecided, since the lowest states are too close to rank with confidence. One of them has opposed spins and no net moment, and the values are for another.", "This is the lowest state found from ten collinear starts. The list's distances and energies, per V, are from rougher runs with fewer k-points, on the structure relaxed from parallel spins. With the full k-points, and relaxed only where that promised a gain, the best other state lies within 0.1 meV per V of it. The list leaves out further states, from +0.6 up.", "The electrons with a U may settle in several states, and this is the lowest that a search found in this cell."]}}